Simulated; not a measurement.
{"formula": "Cu3Se2F2", "space_group": "P2_1/c", "property": "relaxed structure and formation energy", "method": {"name": "r²SCAN", "program": "dft", "known_error": "On compounds other than oxides and halides in our tests, it missed measured formation enthalpies by 0.06 eV per atom and volumes by 1.6% on average. Its competing phases and elements may have used any of our builds. Put on one zero, their energies agreed within 0.13 meV per atom in nine of ten, but about one magnetic run in fifty ended in another state."}, "notes": ["The hull is built from a list of measured and predicted phases of these elements, in the same method. Most of those were relaxed by a learned potential and then loosely by DFT, which in a few left the potential's cell as it was.", "In our tests the cohesive energies of 22 transition metals missed by 0.4 eV per atom on average, and a compound carries its elements' errors in proportion.", "A label such as Cu1 counts that element's sites, in the structure's order.", "The formation energy is relative to fcc Cu, trigonal Se and F₂ molecules.", "Our list of phases has no other structure of this formula, so none was compared.", "r²SCAN can give a metal moments that are too large, or that the real one lacks, and can choose the wrong order."], "caution": "Some of these results are doubtful; see the notes after them.", "values": {"formation_energy_eV_per_atom": -0.787, "energy_above_hull_meV_per_atom": 115, "cohesive_energy_eV_per_atom": 3.43, "band_gap_eV": 0.0, "states_at_fermi_level_per_eV_per_atom": 0.14, "unenhanced_sommerfeld_coefficient_mJ_per_K2_per_mol_of_atoms": 0.32, "density_g_per_cm3": 5.38, "volume_Å3_per_atom": 17.03, "magnetic_order": "antiferromagnetic", "kind_of_order_is_decided_in_this_method": true, "net_moment_μB_per_formula_unit": 0.0, "dimensions_of_bonding": 3, "is_polar": false, "nearest_neighbours_Å": {"Cu–F": 1.94, "Cu–Se": 2.35}, "neighbours": {"Cu1": "2 F at 1.95 Å (180° apart) and 2 Se at 2.42 Å [CuF₂Se₂ square]", "Cu2": "2 F at 1.94 and 2.39 Å and 3 Se (1 at 2.35, 1 at 2.38 and 1 at 2.43 Å) [distorted CuF₂Se₃ trigonal bipyramid]", "Se": "4 Cu at 2.35 to 2.43 Å", "F": "3 Cu (1 at 1.94, 1 at 1.95 and 1 at 2.39 Å, the nearest two 153° apart)"}, "shortest_distances_of_other_pairs_Å": {"Cu–Cu": 3.17}, "lowest_mixture_of_other_formulas": [{"formula": "CuSe", "space_group": "P-3m1", "share_of_atoms": 0.571, "formation_energy_eV_per_atom": -0.203, "structure_is_from": "our own calculations"}, {"formula": "CuF2", "space_group": "P2_1/c", "share_of_atoms": 0.429, "formation_energy_eV_per_atom": -1.833, "structure_is_from": "the Materials Project"}], "energy_above_that_mixture_meV_per_atom": 115}, "structure": {"cell": {"a": 5.336, "b": 8.298, "c": 6.243, "beta": 120.39}, "sites": [["Cu", "2a", 0, 0, 0], ["Cu", "4e", 0.3269, 0.0784, 0.688], ["Se", "4e", 0.4179, 0.1611, 0.0814], ["F", "4e", 0.1304, 0.5095, 0.8533]], "relaxed_in": "r²SCAN", "before_relaxation": {"source": "a calculated one from the Alexandria database", "space_group": "P2_1/c", "cell": {"a": 5.786, "b": 7.915, "c": 6.258, "beta": 118.6}, "sites": [["Cu", "2a", 0, 0, 0], ["Cu", "4e", 0.3108, 0.0672, 0.6854], ["Se", "4e", 0.3931, 0.1565, 0.0786], ["F", "4e", 0.1208, 0.5275, 0.855]]}}, "notes_on_the_results": {"notes": ["DFT reaches this structure both by itself and after a learned potential has taken the relaxation's first steps. No distortion of lower symmetry was looked for, except any that an order of spins or orbitals brings, so the crystal may be unstable against one.", "The states at the Fermi level are averaged over about 0.1 eV. Its bands overlap so little that this average may be what gives it most of them, so they and the Sommerfeld coefficient are only rough.", "Through its 2 Se and 2 F, Cu1 shares edges with 2 Cu, and corners with 6 Cu (Cu–Se/F–Cu 82 to 153°). Through its 3 Se and 2 F, Cu2 shares edges with 3 Cu, and corners with 7 Cu (Cu–Se/F–Cu 82 to 153°).", "It has no gap, as the valence and conduction bands overlap, by at least 0.09 eV.", "Its bands, in r²SCAN, touch or overlap only slightly, and that functional can close a real gap."]}, "run_times": {"relaxation_and_ground_state": ["The learned potential PET-MAD, first guess at the structure, which DFT may not use (14 atoms): 14 s on 4 vCPUs (AMD EPYC).", "r²SCAN single point, 2 runs (14 atoms, spin-polarised): 20 s (40 k-points) and 21 s (48 k-points) on 4 vCPUs (AMD EPYC).", "r²SCAN single point, 20 runs: from 12 s (14 atoms, 224 k-points, light settings) to 83 s (28 atoms, 120 k-points, spin-polarised, light settings) on 16 vCPUs (AMD EPYC), summing to 13 min.", "r²SCAN relaxation, 5 runs (spin-polarised): from 12 s (14 atoms, 72 k-points, 2 steps) to 62 s (28 atoms, 80 k-points, 8 steps) on 16 vCPUs (AMD EPYC), summing to 2.9 min.", "r²SCAN single point with band energies, 3 runs (28 atoms, 200 k-points, spin-polarised): from 71 s (bands at 47 k-points) to 3.0 min (bands at 172 k-points) on 16 vCPUs (AMD EPYC), summing to 5.8 min.", "Together these used 5.8 vCPU-hours."]}}